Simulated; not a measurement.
{"film": "amorphous InGaZnO₄ of low density (5.53 g/cm³)", "defect": "one added H", "method": "Plane-wave PAW DFT in VASP 6.6.1, with the potentials In_d, Ga_d_GW, Zn, O and H, at 450 eV, in a periodic amorphous cell of about 72 metal atoms, made self-consistent at the one k-point (¼, ¼, ¼). Each run begins with a rough one in PBEsol, which in a charged cell gives a BRMIX warning, as it starts from neutral atoms. Every run is a single point at a structure that r²SCAN relaxed in our DFT code, in a cell that a learned potential had quenched. A defect's structure is a minimum from a search about one site. It needn't be the lowest there, nor its charge the stable one. The cell has one defect for about 100 O, and a uniform background cancels any charge. Its O are matched to the perfect film's by the least movement, which also names any vacant site, and a distance from the defect is from the nearest of that site and its H. r²SCAN and LAK are meta-GGAs, and HSE06 is a screened hybrid. A shift is a core electron's binding energy, as XPS sees it, less its element's mean in the perfect cell. An initial-state shift has no hole, and is that of the depth of r²SCAN's 1s level, for the metals too. A shift with the hole comes from the cost in total energy of taking an electron from one atom's O 1s, In 3d, Ga 2p or Zn 2p shell and out of the cell, while the valence electrons relax, without spin, and the atoms and the other core electrons are held. That cost less the 1s level's depth is set against its mean over eight O, or two atoms of that metal, drawn at random from the perfect cell, and the difference is added to the initial-state shift. A defect's cell is aligned with the perfect one on the levels of the half of the atoms that lie furthest from the defect. The atoms described are any hydroxyl's O, the nearest metal to any H on metal and, where electrons are trapped, the nearby metal or pair of metals whose spheres gain most s electrons in r²SCAN. Beside an H, those must also match the metals that hold the electrons in our DFT code. If that leaves no O or no metal, the most changed one is added, which is that within 4 Å whose 1s level the defect moves most, up or down. In, Ga and Zn count as bonded to O within 2.65, 2.35 and 2.5 Å, and to H within 2.45, 2.2 and 2.25, and H to O within 1.3.", "film's_making": "The film is modelled by 8 cubic, periodic and stoichiometric cells of 168 atoms, with no surface and no hydrogen of their own. A learned potential cooled each from a melt, at 10 K/ps from 1,900 to 700 K, in a swollen box that it then released, which left it less dense, with wider voids. r²SCAN relaxed the cells to zero pressure, though a cube keeps a shear stress of about 1 GPa, and aged them: it put a vacancy (neutral, and +2) or a proton at each O, or a hydride beside each metal atom, relaxed, undid that and relaxed again, and kept any form that was over 0.04 eV lower with no O–O or metal–metal bond. A wider search can still find lower ones. A sputtered or ALD film isn't made so, and its structure may differ.", "known_errors": "An initial-state shift can have the wrong sign beside a defect: in our first 450 or so defects, r²SCAN's hole added 0.4 to 1.0 eV at a hydroxyl, and took 0.3 to 1.0 eV from a metal with trapped electrons, 0.2 ± 0.1 from a hydride's metal and 0.1 ± 0.2 from an O beside a vacancy. Beside a charged defect that was alone, with no free carriers, the shifts would be roughly 0.2 eV higher for each positive charge and lower for each negative one, which can be 100% of them, and that isn't added. The few drawn atoms leave the zero of the shifts with a hole unsure by about 0.04 eV, or 8% of a shift of 0.5 eV. In five defects' cells, a cutoff of 600 eV or four k-points moved r²SCAN's shifts by at most 0.01 eV, or 2% of their mean size. Between gases, such shifts were within about 5% of those of PySCF with all electrons, though each metal had only two or three gases. No larger cell was tried, and no second code has repeated a film.", "lab_check": "Against hydroxyls' measured O 1s shifts in eight crystalline hydroxides and oxyhydroxides, r²SCAN's were 14% (0.16 eV) off on average, mostly too small, which passes our bar of 25%. LAK's and HSE06's were 12% off. In amorphous InGaZnO₄, ZnGa₂O₄ and ZnAl₂O₄, seven separations of O 1s from a metal's line, less the same in that metal's own oxide, were 92% (0.23 eV) off in r²SCAN, which misses that bar, though the sources themselves scatter by 0.1 to 0.3 eV. The shifts of metal–metal bonds in GaSe and InSe had the right sign and were 33% too small, but are too few for a test. No shift at a vacancy or a hydride was checked.", "series": "XPS shifts: added H atoms in amorphous InGaZnO₄ of low density (5.53 g/cm³)", "cell": {"name": "cell 1, site 145", "atoms_with_no_defect": "In24 Ga24 Zn24 O96", "side_Å": 13.11, "film's_density_g/cm³": 5.53}, "charge": "−1", "hydrogen_is": "H on metal", "atoms_within_4_Å_of_the_defect_or_described_below,_by_their_numbers_in_this_cell,_xyz_in_Å": "H 168: 0.00 0.00 0.00; In 3: -1.38 1.02 0.13; O 80: 2.44 0.31 0.21; Zn 62: 1.69 0.45 2.00; In 8: 1.73 2.02 -0.63; O 145: -0.18 2.90 -0.60; O 112: -2.85 -0.54 0.72; O 84: -1.53 2.29 1.85; O 93: 0.34 -0.07 3.31; O 90: 1.87 1.08 -2.57; O 164: 1.51 2.47 1.88; O 91: -2.78 1.93 -1.03; Zn 63: -0.97 1.35 3.49; Ga 45: -0.28 -1.79 3.49", "about_this_form": ["This form came from a search for H on metal, which usually isn't the lowest at this charge: in r²SCAN a hydroxyl beside a metal–metal bond is often lower.", "The film doesn't go back once this defect is undone, so its changes include a lasting rearrangement."], "atoms": [{"line": "O 1s of atom 80", "is": "the most changed O within 4 Å", "neighbours_(and_how_many_O_each_metal_has)": "Zn at 1.95 Å (4 O), Zn at 1.95 Å (5 O), In at 2.04 Å (5 O)", "from_the_defect_Å": 2.46, "in_the_perfect_film": "Zn at 1.97 Å (4 O), In at 2.07 Å (5 O), In at 2.15 Å (6 O)", "moved_from_there_Å": 1.88, "initial-state_shift_in_r²SCAN_eV": -0.86, "of_which_the_change_from_the_perfect_film_eV": -0.71, "shift_with_the_hole_eV": {"r²SCAN": -0.86, "LAK": -0.9, "HSE06": -0.91}}, {"line": "In 3d of atom 3", "is": "the nearest metal to an H on metal", "neighbours": "O at 2.04, 2.15, 2.22 and 2.35 Å; H at 1.72 Å; nearest metal Ga at 3.29 Å", "from_the_defect_Å": 1.72, "in_the_perfect_film": "O at 2.06, 2.07, 2.15, 2.19 and 2.32 Å; nearest metal Ga at 3.13 Å", "moved_from_there_Å": 0.07, "initial-state_shift_in_r²SCAN_eV": 0.08, "of_which_the_change_from_the_perfect_film_eV": -0.07, "shift_with_the_hole_eV": {"r²SCAN": 0.03, "LAK": 0.02, "HSE06": -0.01}}], "other_atoms_within_4_Å": {"columns": "the atom (and its neighbours), its distance from the defect in Å, its initial-state shift in r²SCAN, and the change in that from the perfect film, in eV", "rows": ["Zn 62 (4 O) 2.66 -0.10 -0.10", "In 8 (5 O, was 6 O) 2.74 -0.16 -0.20", "O 145 (In4, was In3Ga) 2.97 -0.26 0.14", "O 112 (InGa2) 2.98 -0.01 -0.28", "O 84 (In3Zn) 3.32 0.21 -0.21", "O 93 (GaZn2, was InGaZn2) 3.33 0.18 -0.16", "O 90 (InGaZn) 3.36 0.00 0.13", "O 164 (In2GaZn, was InGaZn) 3.45 -0.06 0.33", "O 91 (InGaZn) 3.54 0.02 0.42", "Zn 63 (4 O) 3.87 -0.12 -0.12", "Ga 45 (4 O) 3.94 0.13 -0.07"]}, "initial-state_shifts_in_r²SCAN_of_the_cell's_96_O": {"mean_change_from_the_perfect_film_of_the_8_within_4_Å_eV": -0.04, "greatest_eV": {"here": 0.87, "at_the_same_sites_in_the_perfect_film": 1.17}, "number_over_+0.8_eV": {"here": 2, "at_the_same_sites_in_the_perfect_film": 2}}, "rough_addition_to_the_shifts_beside_the_defect_if_it_were_alone,_with_no_background_or_free_carriers,_as_a_point_charge_in_the_film's_calculated_static_permittivity_eV": -0.23, "mean_seconds_for_one_hole_on_16_vCPUs,_with_the_last_two_starting_from_r²SCAN's_orbitals": {"the start in PBEsol": 228, "r²SCAN": 402, "LAK": 564, "HSE06": 2570}, "run_times": ["r²SCAN ground state, with core levels and field gradients, in VASP, 2 runs (168 to 169 atoms): 919 to 1,008 s each on 16 vCPUs (AMD EPYC).", "single points with a core hole in r²SCAN, then LAK, then HSE06, in VASP, 2 runs (169 atoms): 3,760 to 3,767 s each on 16 vCPUs (AMD EPYC).", "LAK ground state, with core levels and field gradients, in VASP (169 atoms): 731 s on 16 vCPUs (AMD EPYC).", "HSE06 ground state, with core levels and field gradients, in VASP (169 atoms): 2,991 s on 16 vCPUs (AMD EPYC)."]}